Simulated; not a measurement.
{"formula": "Sc3Hf2Zn3", "space_group": "Immm", "property": "Bader charges", "method": {"name": "r²SCAN, with Bader's analysis of the density", "program": "our DFT code", "known_error": "In our tests on over 100 crystals, our DFT code's and VASP's mean charges of an element differed by 0.01 e in the median, and by about 0.3 e at most, in perchlorates, where our DFT code's match a calculation with all the electrons."}, "notes": ["Sites are numbered by element in the order of the structure's list, and are given only where an element's atoms differ by 0.05 e or more.", "A Bader charge is not an oxidation state: in a salt it's usually smaller, and in an alloy it also counts how the atoms share the space.", "Our own script averages the atoms' charges, and gives any maximum of the density on a bond between two like atoms of a non-metal or metalloid to those atoms.", "Electrons between the atoms, as in an electride, count as an atom's unless the density has a maximum there.", "The values leave out spin–orbit coupling."], "values": {"mean_charges_e": {"Sc": 1.42, "Hf": -0.05, "Zn": -1.38}, "charges_of_unlike_sites_e": {"Zn1": -1.31, "Zn2": -1.42}, "mean_basin_volumes_Å3": {"Sc": 12.5, "Hf": 23.3, "Zn": 24.0}}, "structure": {"cell": {"a": 3.289, "b": 4.782, "c": 19.854}, "sites": [["Sc", "2a", 0, 0, 0], ["Sc", "4j", 0.5, 0, 0.3758], ["Hf", "4i", 0, 0, 0.2305], ["Zn", "2c", 0.5, 0.5, 0], ["Zn", "4j", 0.5, 0, 0.1137]], "relaxed_in": "r²SCAN", "starting_structure": "a calculated one from the Alexandria database"}, "ground_state": {"method": "r²SCAN", "program": "our DFT code", "energy_above_hull_meV_per_atom": 41, "magnetic_order": "none"}, "run_times": {"this_property": ["Our DFT code, r²SCAN single point with Bader charges (8 atoms, 640 k-points): 45 s on 4 vCPUs (AMD EPYC)."]}}